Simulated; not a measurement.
{"fragment": "MoBr", "formula": "MoBr", "face": "Mo(321)", "about": "Part of a network of reactions for the thermal atomic layer deposition of Mo on itself. The slab was cut from the crystal at rev-vdW-DF2's lattice (a = 3.149 Å), and is 8.2 Å thick, with its lowest 45% of atoms held. It has narrow (110) terraces, between close-packed steps. In rev-vdW-DF2's tests of this slab with Cl, CO and an adatom, a finer k-mesh than the energies' moved an energy of adsorption by up to 0.02 eV (0.9%), a wider cell (where the site was the same) by 0.010 eV (0.5%), and more held layers by 0.007 eV (0.4%), where the percentages are of those energies' mean size.", "method": "Plane-wave PAW DFT. rev-vdW-DF2 made the structures and vibrations, from starts that learned potentials proposed, and r²SCAN+rVV10, optB88-vdW and RPBE are single points on those structures. optB88-vdW is close kin to rev-vdW-DF2, so their agreement shows little, and RPBE has no dispersion, so it binds large fragments too weakly. A star marks what is adsorbed. Each fragment is alone in its cell on a clean face, where a film that grows is crowded and rough. Energies are electronic, with no zero-point energy unless they say so. The slab is Mo66, with its lowest 30 atoms held, in a cell of 1.11 nm² by 25 Å, with a dipole correction. Its k-mesh is 2×2 shifted for structures and 3×3 for energies, which are extrapolated from a Gaussian smearing of 0.2 eV. Each energy had a search for lower electronic states. rev-vdW-DF2's also tested for a magnet, and the other methods have spin only where it found one. Free molecules and solids were relaxed in rev-vdW-DF2 too, in cells and meshes of their own, and each method has one cutoff for them and the slab. Atoms count as bonded within 1.22 times the sum of their covalent radii plus 0.1 Å, and hollows of different stacking aren't told apart. Wavenumbers are with the slab held still, so by the reduced mass the stretch of a bond to one of its atoms is too low, by up to about half where that atom is much the lighter.", "search": "The learned potential PET-MAD relaxed 40 starts, which were made by docking it at random sites. It then tried 16 changes to the lowest. Another learned potential relaxed 48 more starts. DFT relaxed 5 of the proposed structures.", "known_errors": ["Against 9 binding energies of H, O and small molecules on Ru, Rh and Ir, derived from measurements, the mean absolute error was 0.33 eV (29% of the mean size) in rev-vdW-DF2, 0.49 (43%) in r²SCAN+rVV10, 0.33 (29%) in optB88-vdW and 0.29 (25%) in RPBE. In rev-vdW-DF2, all of them were too strong. RPBE's error is mostly that of NH₃ and two alkanes, which it binds too weakly or not at all. In rev-vdW-DF2, 7 differences between them of over 0.2 eV (0.61 on average) were 25% off, and 100% had the right sign. So rev-vdW-DF2 missed our pass mark (0.2 eV and 25%, with differences under 50% off and 85% right in sign). Trends between faces are barely tested. No measured case had a halogen, a precursor or a large ligand, or was on Mo or a compound.", "In all 26 whole reactions that were checked against tabulated enthalpies (of metal halides, carbonyls and RuO₄), all four methods put the way from the gaseous precursor to the film too far uphill, by a mean 1.6 to 1.9 eV a molecule (47% to 57% of the mean size). Their spread doesn't show this error, and how it's shared among the steps is unknown.", "A random 75 early fragments were searched again, about three times as hard and from another seed. In rev-vdW-DF2 that found a state over 0.1 eV lower (3% of a mean formation energy) in 6 of them, by at most 0.8 eV. The larger ones among them had had about 50 to 65 starts on PET-MAD, where later ones have 112."], "first_starts_that_became_something_else_on_PET-MAD": {"Mo* + Br*": 7}, "formation_energy_eV": {"reaction": "Mo(solid) + HBr(g) → MoBr* + 0.5 H2(g)", "rev-vdW-DF2": -2.03, "r²SCAN+rVV10": -2.22, "optB88-vdW": -2.08, "RPBE": -1.65, "range": "0.57 eV, 29% of their mean size (0.19 eV without RPBE)", "signs": "agree"}, "in_rev-vdW-DF2": {"bonded": "Mo to 6 Mo; Br to 2 Mo", "bonds_to_the_slab_Å": {"Mo1–Mo(s)": [2.39, 2.61, 2.77, 2.86, 2.97, 2.98], "Br2–Mo(s)": [2.69, 2.72]}, "own_bonds_Å": {"Mo1–Br2": 2.73}, "bader_charge_e": -0.48, "bader_charges_e": {"Mo1": 0.06, "Br2": -0.55}, "work_function_eV": {"clean": 4.45, "with_it": 4.42}, "d_band_centre_of_the_bonded_atoms_when_clean_eV": -0.2, "largest_move_of_a_slab_atom_Å": 0.11, "wavenumbers_cm-1": "68 77 98 118 162 220", "structure_Å": "Mo1 0.00 0.00 0.69; Br2 -1.63 -1.43 2.36; Mo(s) -0.86 0.13 -1.54; Mo(s) 1.18 -1.76 -1.39; Mo(s) 0.13 2.50 -0.68; Mo(s) 2.12 0.66 -0.68; Mo(s) -0.80 -2.58 0.08; Mo(s) -2.84 -0.63 0.05"}, "doubts": ["Some of these results are doubtful; see the notes after them."], "notes_on_the_results": {"doubts": ["In DFT 4 of its 5 starts didn't stay whole, and the lowest of those became Mo* + Br*, so this minimum may be a high and short-lived one, whose energy is no guide to how strongly the face binds it."]}, "run_times": ["a search for a fragment's poses with the learned potential PET-MAD (68 atoms): 134 s on 16 vCPUs (AMD EPYC).", "relaxations with a learned potential, and not DFT (68 atoms): 8 s on one shared H100.", "rev-vdW-DF2 relaxation of a slab, 6 runs (66 to 68 atoms): 29 to 401 s each on 16 vCPUs (AMD EPYC, Intel Xeon).", "rev-vdW-DF2 single point on a slab, with a search for lower electronic states, 3 runs (66 to 68 atoms): 16 to 432 s each on 16 vCPUs (AMD EPYC, Intel Xeon).", "r²SCAN+rVV10 single point on a slab, with a search for lower electronic states, 2 runs (66 to 68 atoms): 117 to 146 s each on 16 vCPUs (AMD EPYC).", "optB88-vdW single point on a slab, with a search for lower electronic states, 2 runs (66 to 68 atoms): 36 to 110 s each on 16 vCPUs (AMD EPYC, Intel Xeon).", "RPBE single point on a slab, with a search for lower electronic states, 2 runs (66 to 68 atoms): 34 to 39 s each on 16 vCPUs (AMD EPYC).", "rev-vdW-DF2 force constants of an adsorbate by finite differences in the DFT code (68 atoms): 148 s on 16 vCPUs (AMD EPYC)."]}